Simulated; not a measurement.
{"formula": "Rb2BaMgCl6", "space_group": "P2_1/c", "property": "spin–orbit splittings at the band edges", "method": {"name": "r²SCAN with spin–orbit coupling", "program": "dft", "known_error": "In our tests on 11 semiconductors with no atom heavier than tellurium, r²SCAN's split-off energies were typically 5% under the measured ones (in Carrier and Wei, arXiv:cond-mat/0403409), while its gaps are usually too narrow, and its spin splittings have had only one test against measurement (Sakano et al., arXiv:1205.3005)."}, "notes": ["The bands, and so the gap, were made self-consistent with spin–orbit coupling, with no atom moved.", "The crystal has an inversion, which with time reversal keeps every level twofold, so no band's spins are split.", "Coordinates of k are in the reciprocal axes of the conventional cell.", "The remaining notes are on the crystal's structure and ground state.", "The gap of a halide in r²SCAN+rVV10 is typically 25 to 35% too narrow, by our tests."], "structure": {"cell": {"a": 7.388, "b": 7.705, "c": 12.908, "beta": 124.26}, "sites": [["Rb", "4e", 0.2737, 0.0648, 0.7528], ["Ba", "2a", 0, 0, 0], ["Mg", "2d", 0.5, 0, 0.5], ["Cl", "4e", 0.187, 0.0214, 0.2748], ["Cl", "4e", 0.2663, 0.6787, 0.0441], ["Cl", "4e", 0.3739, 0.2245, 0.0475]], "relaxed_in": "r²SCAN+rVV10", "starting_structure": "a calculated one from the Alexandria database"}, "values": {"r²SCAN_gap_without_the_coupling_eV": 6.0, "r²SCAN_gap_with_the_coupling_eV": 5.99, "valence_top_at": "zone-boundary point k = (0, 0.5, 0.5)", "conduction_bottom_at": "Γ", "valence_spin_splitting_meV": 0, "valence_spin_splitting_coefficient_α_eV_Å": 0, "conduction_spin_splitting_meV": 0, "conduction_spin_splitting_coefficient_α_eV_Å": 0}, "ground_state": {"method": "r²SCAN+rVV10", "program": "dft", "energy_above_hull_meV_per_atom": 60, "magnetic_order": "none"}, "notes_on_the_results": {"notes": ["Without the coupling, neither edge is a threefold level that lies clear of the other bands, so no split-off energy is given."]}, "run_times": {"this_property": ["r²SCAN single point (20 atoms, 18 k-points): 19 s on 4 vCPUs (Intel Xeon).", "r²SCAN single point (20 atoms, 72 k-points): 17 s on 16 vCPUs (Intel Xeon).", "r²SCAN single point with band energies, 2 runs (20 atoms, 18 k-points): 10 s (bands at 20 k-points) and 16 s (bands at 54 k-points) on 16 vCPUs.", "r²SCAN+SOC single point with band energies (20 atoms, 18 k-points, with a search for the band edges over many further k-points): 50 s on 16 vCPUs (Intel Xeon).", "Together these used 26 vCPU-minutes."]}}